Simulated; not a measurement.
{"formula": "BaPdGe3", "space_group": "I4mm", "property": "pair of antisites", "of": {"defect": "Ge and Pd on each other's sites", "charge": 0}, "method": {"name": "r²SCAN supercell, relaxed in a fixed cell", "program": "dft", "known_error": "It wasn't checked against measurement; in our tests larger cells changed it by up to 0.52 eV, and may change it by more where the two atoms aren't neighbours or leave their sites."}, "notes": ["Two nearby atoms of unlike elements, from among Ba, Ge and Pd, were exchanged in a supercell of 50 atoms that repeats every 10.2 Å, and all atoms were relaxed in the fixed cell.", "An element's sites are numbered in the order in which the structure lists them."], "structure": {"cell": {"a": 4.574, "c": 10.424}, "sites": [["Ba", "2a", 0, 0, 0], ["Pd", "2a", 0, 0, 0.3529], ["Ge", "2a", 0, 0, 0.6038], ["Ge", "4b", 0, 0.5, 0.2465]], "relaxed_in": "r²SCAN", "starting_structure": "a calculated one from the Materials Project"}, "values": {"energy_to_exchange_two_nearby_atoms_eV": 0.56}, "ground_state": {"method": "r²SCAN", "program": "dft", "energy_above_hull_meV_per_atom": 0, "magnetic_order": "none"}, "notes_on_the_results": {"notes": ["The cheapest pair that stays exchanged is Ge1–Pd (2.61 Å), whose exchange takes 0.56 eV.", "The mean distance to the atoms that were nearest to each site goes from 2.71 to 2.61 Å with Pd on Ge1's site (5 Ge) and from 2.56 to 2.68 Å with Ge on Pd's site (1 Pd and 4 Ge).", "The final run's finer k-points raised the swap's energy by 0.15 eV, which is included. A learned potential (PET-OMat) gave DFT its first guesses, and found no other low minimum by pushing the atoms around this pair, leaving aside any in which it goes back. Also relaxed: Ge2–Pd (2.54 Å), 0.54 eV higher; Ba–Pd (5.87 Å) from a pushed guess, 3.96 eV higher; another Ba–Pd (5.87 Å), 4.18 eV higher; Ba–Pd (5.87 Å) from its first guess, 4.18 eV higher; Ba–Ge1 (4.13 Å), 4.46 eV higher. Part of that comparison is only on the relaxation's coarser k-points. Ba–Pd (3.58 Å), Ba–Pd (3.68 Å), Ba–Ge2 (3.44 Å) and Ba–Ge1 (3.41 Å) don't count, since on relaxing one of the two atoms goes back to its own site. A further pair was relaxed only with that potential, which puts Ba–Ge2 (3.49 Å) higher, though it can misrank them."]}, "run_times": {"this_property": ["The learned potential PET-OMat, relaxations of a supercell with an antisite pair, 2 runs (50 atoms): 49 s (7 defect positions) and 69 s (3 defect positions) on 16 vCPUs.", "r²SCAN relaxation in a fixed cell, 13 runs (50 atoms, 3×3×3 k-mesh): from 66 s (4 steps) to 11 min (26 steps) on 16 vCPUs, summing to 55 min.", "r²SCAN single point, 25 runs: from 40 s (5 atoms, 1,500 k-points) to 4.8 min (50 atoms, 150 k-points) on 16 vCPUs, summing to 74 min.", "r²SCAN single point (5 atoms, 270 k-points): 25 s on 4 vCPUs (Intel Xeon).", "Together these used 35 vCPU-hours.", "Its runs, timed or not, include those on the perfect crystal."]}}